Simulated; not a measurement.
{"material": "amorphous SiO₂/largely crystalline HfO₂ with an oxide layer of Ba, at 10.9×10¹⁴ cations/cm²", "family": "thinner and thicker dipole layers between amorphous silica and largely crystalline hafnia", "design": {"dopant": "Ba", "codopant": null, "share": 50, "cations": 12}, "added_cations_1e14_per_cm2": {"Ba": 10.88}, "method": "Learned potentials made this structure. NEP89 quenched the two films, and PET-MAD relaxed them, and then, with every mass set to 25 u, melted the middle of the stack at 5000 K, held it at 3200 K for 4.5 ps, cooled it to 1400 K in 9 ps and then to 100 K, and relaxed it. r²SCAN at 500 eV (PAW, Γ point, dipole correction) then relaxed it for up to 12 steps, towards 0.12 eV/Å. Atoms tagged 0 stayed where the potentials put them, and those tagged 2 moved as one body. The undoped stacks' and crystalline oxides' values were calculated beforehand in the DFT code, with the same PAW files. A threshold shift is the vacuum step of a blank, which is the same stack with a layer of HfO₂, less this stack's. The blank's layer has as many cations as this one. What HSE06 adds to the blank is taken from a blank with eight. No cell was tested for whether bonds still join the silica to the hafnia.", "check_against_measurements": "At this dose the method failed its check. With La, Al and Y, mean shifts from the blank were 0.37 V off, where predicting no shift gives 0.29, though the three came out in the measured order. From the stack with no layer, which wasn't the check's zero, they were 0.20 V off. The measured values were interpolated or scaled from other doses, and the other elements and quantities are unchecked at this one. No measured shift was compared for Ba.", "limits": "There is no silicon channel, gate metal or fixed charge, and the layer was put at the interface by hand. The potentials have no explicit long-range electrostatics. PET-MAD's energies favour large dipoles more than r²SCAN's do, so it probably exaggerates differences between layers. The slab's free faces can set its gap. The melt's height is fixed by an assumed volume for each oxide, which the added thickness mostly repeats.", "note": "This is one small glass. Its step scatters from glass to glass by 0.6 to 1.2 V, depending on the layer, so only the mean of many is a prediction. A state's shares are as the DFT code divides it among the atoms, and another division would give other shares.", "zero_of_the_shifts": "The blank only adds HfO₂ to HfO₂, which should shift nothing, yet its vacuum step lies 0.41 ± 0.05 V from that of the stack with no layer, for an unknown cause. So the zero of these shifts is unsure by about that much, and those from the blank were mostly more negative than the measured ones.", "threshold_shift_of_all_cells_V": {"mean": -1.905, "standard_error": 0.092, "cells": 128, "mean_from_the_stack_with_no_layer": -1.495}, "r2SCAN": {"vacuum_step_hafnia_less_silica_eV": 1.504, "slab_gap_eV": 2.173, "highest_filled_state_shares": {"O": 0.93, "Si": 0.0, "Hf": 0.05, "Ba": 0.02}, "lowest_empty_state_shares": {"O": 0.66, "Si": 0.31, "Hf": 0.0, "Ba": 0.03}, "threshold_shift_V": -3.496, "largest_force_left_eV_per_angstrom": 0.119, "dopants": {"Ba": {"effective_coordination_number": 5.13, "oxygen_bond_angstrom": 2.667, "share_of_its_oxygens_on_Si": 0.55, "share_of_its_oxygens_on_Hf": 0.4}}, "Si_O_Si_bridges": 43, "oxygens_on_one_Si": 10, "O_O_bonds": 0}, "structure_from_the_learned_potentials": {"cell_angstrom": [10.5, 10.5, 32.0], "elements": "O O Si O Si Si Si O O O O Si O O O O O O O Si O Si O Si O Si Si O O Si O Si O O O O O Si O O Si O Si Si O O Si O O O O Si Si O O O Si O Si O O O O O O O O Si O Si Si O Hf O O Hf O Hf O O Hf O Hf O O O O O Hf Hf O O Hf O O O O Hf O O Hf O O O O O O O Hf Hf O O O O Hf O Hf O Hf Hf O O Hf Hf Hf O O Hf O O Hf O Hf O O O O Hf O Hf O O O O Ba O Ba O O O Ba Ba Ba Ba Ba Ba Ba O Ba O O O O Ba Ba O O O", "tags": "011100011011011010010101011011011011110001000101111110110001100010011101221111111222212112211211212112111122122121222221122211212222211122112121111111111111111111111111", "positions_angstrom": [[1.367, 3.552, 9.269], [1.335, 5.713, 10.826], [7.033, 4.614, 9.749], [4.957, 4.972, 13.294], [2.68, 0.043, 7.474], [1.785, 3.06, 7.772], [7.221, 2.867, 6.157], [4.19, 8.351, 13.652], [8.838, 9.878, 11.181], [1.906, 1.447, 7.706], [6.807, 8.16, 11.322], [3.547, 7.853, 12.256], [5.672, 4.278, 8.861], [7.219, 0.104, 16.846], [3.618, 4.164, 10.846], [3.459, 10.0, 8.82], [2.812, 3.442, 14.364], [0.466, 3.497, 6.847], [2.461, 7.602, 8.799], [10.46, 0.755, 13.007], [6.526, 1.433, 5.756], [0.808, 6.676, 12.01], [8.234, 2.994, 7.51], [7.278, 9.563, 10.83], [9.153, 5.465, 6.78], [4.724, 5.088, 11.742], [6.293, 0.963, 12.982], [6.089, 9.77, 6.99], [6.392, 0.271, 11.506], [3.721, 8.781, 15.29], [8.081, 5.749, 9.098], [10.272, 9.22, 11.002], [9.644, 1.84, 12.033], [5.876, 3.805, 6.37], [0.672, 10.131, 11.998], [10.154, 7.658, 11.46], [6.229, 5.159, 11.065], [1.972, 4.232, 10.666], [10.291, 7.312, 8.093], [7.688, 7.738, 7.568], [4.943, 3.433, 7.681], [6.838, 0.037, 14.22], [8.811, 6.591, 7.9], [9.366, 3.856, 6.627], [3.839, 0.305, 6.326], [3.651, 8.883, 10.968], [5.399, 0.698, 6.722], [1.472, 3.408, 11.956], [8.891, 4.346, 12.476], [5.188, 9.286, 15.894], [1.982, 7.614, 12.59], [9.71, 4.792, 13.825], [8.411, 2.902, 11.872], [5.242, 8.067, 8.78], [7.871, 3.318, 10.376], [0.129, 3.536, 14.295], [3.756, 8.474, 9.351], [8.5, 3.417, 5.238], [6.584, 8.789, 8.158], [1.389, 1.44, 13.457], [0.242, 5.962, 13.336], [1.533, 9.385, 7.177], [3.312, 3.668, 7.47], [7.314, 9.8, 9.206], [4.794, 1.374, 13.256], [0.505, 9.265, 9.57], [5.182, 1.82, 7.913], [6.806, 9.628, 15.638], [7.26, 2.308, 12.874], [1.539, 3.05, 13.58], [1.046, 8.33, 8.356], [7.615, 8.243, 15.504], [8.447, 9.611, 25.228], [4.949, 0.547, 26.755], [8.527, 6.873, 23.225], [10.042, 2.763, 22.691], [1.469, 9.174, 22.99], [4.774, 5.453, 21.481], [8.169, 9.494, 23.075], [5.232, 9.442, 23.047], [8.703, 5.619, 21.536], [10.194, 5.479, 24.946], [1.442, 4.36, 25.232], [3.197, 0.223, 24.943], [3.195, 5.471, 24.937], [10.326, 9.669, 20.934], [10.197, 0.228, 24.935], [8.434, 5.07, 19.505], [3.369, 3.001, 19.173], [6.697, 6.947, 26.328], [1.445, 0.545, 26.756], [4.865, 4.465, 19.648], [3.6, 8.182, 22.516], [1.442, 2.988, 26.706], [0.266, 9.267, 17.667], [2.816, 3.156, 17.312], [4.942, 2.989, 26.71], [10.213, 4.48, 18.738], [3.194, 2.945, 24.75], [1.62, 4.879, 19.346], [3.41, 2.585, 22.767], [8.444, 5.799, 26.762], [3.006, 3.665, 21.161], [1.356, 4.137, 23.156], [10.23, 3.909, 20.958], [5.201, 7.688, 21.005], [10.195, 8.202, 24.749], [6.696, 8.2, 24.745], [6.687, 7.668, 22.614], [10.196, 6.949, 26.334], [4.946, 5.798, 26.751], [4.922, 6.788, 23.239], [10.197, 2.952, 24.748], [6.729, 5.623, 21.692], [3.197, 6.944, 26.325], [3.196, 8.197, 24.741], [10.197, 1.696, 26.33], [6.698, 0.228, 24.938], [6.697, 1.694, 26.333], [1.535, 0.07, 21.2], [8.451, 1.668, 22.348], [8.447, 0.546, 26.756], [1.446, 9.611, 25.227], [3.196, 1.694, 26.334], [9.854, 8.311, 22.502], [2.9, 6.474, 21.542], [8.445, 8.241, 26.701], [1.48, 5.072, 21.404], [4.945, 8.239, 26.699], [8.448, 2.987, 26.704], [4.945, 4.356, 25.231], [6.697, 5.475, 24.94], [8.446, 4.363, 25.233], [0.126, 6.619, 21.505], [2.068, 1.335, 19.659], [4.78, 1.72, 18.712], [1.448, 8.239, 26.7], [4.947, 9.61, 25.227], [4.665, 4.163, 23.061], [6.771, 0.576, 22.5], [1.448, 5.798, 26.757], [1.459, 1.586, 22.517], [6.691, 2.949, 24.752], [8.765, 4.262, 23.078], [3.263, 1.02, 11.406], [3.217, 7.482, 16.096], [8.642, 9.365, 19.113], [9.663, 2.86, 17.788], [8.265, 7.74, 21.01], [6.317, 3.77, 16.55], [4.944, 9.766, 19.345], [7.013, 6.76, 13.27], [3.992, 5.019, 15.825], [4.534, 1.683, 15.964], [1.068, 1.11, 17.122], [7.537, 5.904, 17.168], [6.907, 2.827, 19.489], [2.698, 9.994, 15.387], [0.016, 8.35, 15.436], [8.698, 5.304, 14.907], [4.956, 1.507, 22.284], [10.204, 6.064, 17.58], [9.751, 0.208, 14.301], [8.22, 2.364, 15.706], [1.696, 7.48, 18.675], [4.124, 6.583, 11.475], [6.858, 0.185, 20.61], [2.982, 9.275, 20.816]]}, "structure_after_r2SCAN": {"cell_angstrom": [10.5, 10.5, 32.0], "elements": "O O Si O Si Si Si O O O O Si O O O O O O O Si O Si O Si O Si Si O O Si O Si O O O O O Si O O Si O Si Si O O Si O O O O Si Si O O O Si O Si O O O O O O O O Si O Si Si O Hf O O Hf O Hf O O Hf O Hf O O O O O Hf Hf O O Hf O O O O Hf O O Hf O O O O O O O Hf Hf O O O O Hf O Hf O Hf Hf O O Hf Hf Hf O O Hf O O Hf O Hf O O O O Hf O Hf O O O O Ba O Ba O O O Ba Ba Ba Ba Ba Ba Ba O Ba O O O O Ba Ba O O O", "tags": "011100011011011010010101011011011011110001000101111110110001100010011101221111111222212112211211212112111122122121222221122211212222211122112121111111111111111111111111", "positions_angstrom": [[1.367, 3.552, 9.269], [1.339, 5.762, 10.751], [7.028, 4.627, 9.757], [4.92, 5.038, 13.263], [2.68, 0.043, 7.474], [1.785, 3.06, 7.772], [7.221, 2.867, 6.157], [4.26, 8.342, 13.585], [8.835, 9.896, 11.159], [1.906, 1.447, 7.706], [6.82, 8.154, 11.302], [3.584, 7.858, 12.212], [5.672, 4.278, 8.861], [7.127, 0.281, 16.71], [3.582, 4.175, 10.836], [3.459, 10.0, 8.82], [2.768, 3.608, 14.144], [0.466, 3.497, 6.847], [2.461, 7.602, 8.799], [10.389, 0.799, 12.999], [6.526, 1.433, 5.756], [0.838, 6.71, 11.963], [8.234, 2.994, 7.51], [7.278, 9.564, 10.826], [9.153, 5.465, 6.78], [4.699, 5.1, 11.714], [6.243, 1.032, 12.856], [6.089, 9.77, 6.99], [6.383, 0.288, 11.422], [3.711, 8.895, 15.165], [8.081, 5.749, 9.098], [10.269, 9.25, 11.009], [9.607, 1.862, 11.975], [5.876, 3.805, 6.37], [0.65, 10.186, 11.993], [10.166, 7.691, 11.456], [6.216, 5.152, 11.059], [1.945, 4.264, 10.653], [10.291, 7.312, 8.093], [7.688, 7.738, 7.568], [4.943, 3.433, 7.681], [6.709, 0.113, 14.116], [8.811, 6.591, 7.9], [9.366, 3.856, 6.627], [3.839, 0.305, 6.326], [3.664, 8.907, 10.943], [5.399, 0.698, 6.722], [1.338, 3.437, 11.879], [8.86, 4.389, 12.414], [5.174, 9.295, 15.853], [2.018, 7.637, 12.542], [9.663, 4.885, 13.756], [8.402, 2.94, 11.819], [5.242, 8.067, 8.78], [7.879, 3.329, 10.312], [0.038, 3.609, 14.261], [3.756, 8.474, 9.351], [8.5, 3.417, 5.238], [6.584, 8.789, 8.158], [1.288, 1.532, 13.472], [0.304, 5.942, 13.257], [1.533, 9.385, 7.177], [3.312, 3.668, 7.47], [7.314, 9.8, 9.206], [4.754, 1.512, 13.047], [0.505, 9.265, 9.57], [5.182, 1.82, 7.913], [6.755, 9.744, 15.551], [7.225, 2.36, 12.78], [1.441, 3.149, 13.519], [1.046, 8.33, 8.356], [7.607, 8.388, 15.445], [8.487, 9.714, 24.805], [4.989, 0.649, 26.332], [8.55, 6.974, 22.81], [10.094, 2.864, 22.283], [1.512, 9.277, 22.581], [4.777, 5.595, 21.046], [8.214, 9.599, 22.644], [5.276, 9.545, 22.597], [8.722, 5.704, 21.154], [10.234, 5.582, 24.523], [1.482, 4.462, 24.809], [3.237, 0.326, 24.52], [3.235, 5.573, 24.514], [10.37, 9.749, 20.541], [10.237, 0.331, 24.512], [8.431, 5.064, 19.151], [3.306, 3.119, 18.805], [6.736, 7.049, 25.905], [1.484, 0.648, 26.333], [4.811, 4.678, 19.158], [3.61, 8.299, 22.12], [1.482, 3.09, 26.283], [0.288, 9.355, 17.374], [2.731, 3.212, 16.945], [4.981, 3.091, 26.287], [10.226, 4.572, 18.354], [3.234, 3.047, 24.327], [1.648, 4.978, 18.929], [3.46, 2.709, 22.362], [8.484, 5.901, 26.339], [3.051, 3.809, 20.764], [1.392, 4.248, 22.737], [10.282, 4.012, 20.548], [5.222, 7.753, 20.54], [10.235, 8.304, 24.326], [6.735, 8.303, 24.322], [6.711, 7.764, 22.194], [10.236, 7.052, 25.911], [4.986, 5.9, 26.328], [4.943, 6.907, 22.8], [10.237, 3.055, 24.325], [6.742, 5.689, 21.252], [3.236, 7.046, 25.902], [3.236, 8.299, 24.318], [10.237, 1.798, 25.907], [6.737, 0.33, 24.515], [6.737, 1.796, 25.91], [1.55, 0.178, 20.836], [8.496, 1.783, 21.903], [8.487, 0.648, 26.333], [1.486, 9.713, 24.804], [3.236, 1.796, 25.911], [9.89, 8.399, 22.112], [2.893, 6.616, 21.139], [8.485, 8.343, 26.278], [1.502, 5.175, 21.002], [4.985, 8.341, 26.276], [8.488, 3.09, 26.281], [4.985, 4.458, 24.808], [6.737, 5.578, 24.517], [8.486, 4.465, 24.81], [0.144, 6.728, 21.089], [2.056, 1.454, 19.296], [4.758, 1.882, 18.376], [1.488, 8.342, 26.277], [4.987, 9.712, 24.804], [4.696, 4.287, 22.634], [6.821, 0.675, 22.135], [1.488, 5.9, 26.334], [1.496, 1.707, 22.127], [6.731, 3.051, 24.33], [8.805, 4.354, 22.664], [3.078, 1.007, 11.456], [3.068, 7.665, 15.968], [8.635, 9.517, 18.781], [9.707, 2.947, 17.418], [8.271, 7.814, 20.585], [6.234, 4.0, 16.273], [4.952, 9.906, 18.974], [6.876, 6.82, 13.351], [3.864, 5.18, 15.755], [4.522, 1.837, 15.72], [1.02, 1.146, 16.71], [7.297, 6.066, 17.187], [6.837, 2.922, 19.38], [2.827, 10.206, 15.063], [-0.142, 8.145, 15.357], [8.668, 5.524, 14.775], [5.018, 1.648, 21.869], [10.118, 6.206, 17.269], [9.649, 0.24, 14.257], [8.09, 2.518, 15.566], [1.695, 7.664, 18.554], [4.13, 6.599, 11.384], [6.874, 0.302, 20.242], [2.992, 9.392, 20.413]]}, "run_times": ["melt and quench of 2 cells with the learned potential PET-MAD, 64 runs (168 atoms): 2,013 to 5,289 s each on 4 vCPUs (AMD EPYC, Intel Xeon).", "r²SCAN relaxation, 127 runs (168 atoms): 137 to 1,746 s each on 16 vCPUs (AMD EPYC, Intel Xeon).", "HSE06 single point, 4 runs (168 atoms): 495 to 1,125 s each on 16 vCPUs (AMD EPYC, Intel Xeon).", "r²SCAN relaxation (168 atoms): 643 s on 16 vCPUs (AMD EPYC)."]}